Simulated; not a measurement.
{"formula": "HfZr2Co4As4", "space_group": "Pm", "property": "band gap", "method": {"name": "HSE06, without phonons or spin–orbit coupling", "program": "dft", "known_error": "In our tests HSE06 closed several narrow gaps, of up to 0.3 eV, and an optical one of 0.75 eV. A zero can also be false where the real crystal has a lower symmetry."}, "notes": ["The run keeps the crystal's symmetry, so it could miss a gap that needs orbitals or charges to order.", "The remaining notes are on the crystal's structure and ground state.", "r²SCAN puts the magnetic metals Cr, Fe and Co too low in energy beside many of their compounds, so one that has been made can seem unstable, most of all where that element is among its competing phases.", "r²SCAN can give a metal moments that are too large, or that the real one lacks, and can choose the wrong order."], "caution": "The crystal's structure or ground state is in some doubt; see the notes after the results.", "structure": {"cell": {"a": 6.383, "b": 3.866, "c": 7.099, "beta": 92.22}, "sites": [["Hf", "1a", 0, 0, 0], ["Zr", "1a", 0.4911, 0, 0.8569], ["Zr", "1b", 0.5288, 0.5, 0.4737], ["Co", "1a", 0.3941, 0, 0.2251], ["Co", "1a", 0.8787, 0, 0.6258], ["Co", "1b", 0.1613, 0.5, 0.7186], ["Co", "1b", 0.6671, 0.5, 0.1121], ["As", "1a", 0.2289, 0, 0.5303], ["As", "1a", 0.7668, 0, 0.2998], ["As", "1b", 0.286, 0.5, 0.0699], ["As", "1b", 0.7873, 0.5, 0.7921]], "relaxed_in": "r²SCAN", "starting_structure": "a calculated one from the Open Quantum Materials Database"}, "values": {"band_gap_eV": 0.0}, "ground_state": {"method": "r²SCAN", "program": "dft", "energy_above_hull_meV_per_atom": 81, "band_gap_eV": 0.0, "band_gap_with_spin_orbit_eV": 0.0, "magnetic_order": "antiferromagnetic", "kind_of_order_is_decided_in_this_method": false}, "notes_on_the_results": {"notes": ["The remaining notes are on the crystal's structure and ground state.", "The magnetic order is undecided, since the lowest states are too close to rank with confidence."]}, "run_times": {"this_property": ["HSE06 single point with band energies (22 atoms, 70 k-points, bands at 14 k-points, spin-polarised): 5.1 min on 32 vCPUs (Intel Xeon).", "HSE06 single point (22 atoms, 70 k-points, spin-polarised): 2.9 min on 32 vCPUs (Intel Xeon).", "Together these used 4.3 vCPU-hours."]}}